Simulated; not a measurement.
{"about": "The threshold displacement energy is the least kinetic energy that one atom of a crystal has to be given for a defect to be left behind. It decides which ions and electrons damage the crystal in plasma etching, ion implantation and electron microscopy, and it depends strongly on the direction of the kick.", "case": "O, bonded to 4 Al, in Al2O3 (corundum structure), kicked in one direction (about 3° off [−1 0 1 0], 48° from pointing at a bonded neighbour)", "series": ["Displacing O, bonded to 4 Al, in Al2O3 (corundum structure), as the kick's direction (indexed in hexagonal axes) changes", "Displacing an atom X, bonded to 4 A, in crystals A2X3 of the corundum structure, with the kick's direction fixed (about 3° off [−1 0 1 0], 48° from pointing at a bonded neighbour), as the crystal changes"], "method": "Born–Oppenheimer molecular dynamics in r²SCAN, in VASP (plane waves to 400 eV, the PAW files Al_GW, O_GW_new, the Γ point alone, no spin, and Gaussian smearing of 0.1 eV), in a cell of 190 atoms at the lattice constants of r²SCAN. One atom of the relaxed crystal is given the kick, and our own velocity Verlet integrator moves the atoms on VASP's forces. Friction on the half of the atoms that lie farthest from the kick stands in for the rest of the crystal. A trajectory ends once every atom is back on a site of its own element, though not necessarily its first one, or once the damage has stopped changing. What is left is then relaxed, and counts as damage if an atom is still out of place and the cell lies over 0.5 eV above the perfect one. The kick is raised in strides of 20%, or more while no atom gets far, and the first stride that leaves damage is halved. Where an atom first went over 1.8 bonds and came back, at under two thirds of the threshold, the kicks 9.5% on either side are tried too.", "limits": "The nuclei are classical and start at rest, with no thermal or zero-point motion, which would blur the threshold. The electrons stay in their lowest state without spin, so excited states and doping play no part. The cell as a whole is neutral, though a vacancy and an interstitial in it can take opposite charges. Damage counts as lasting if it's still there at the end, however small the barrier to its healing, so much of it may not survive at room temperature. A stronger kick doesn't always leave more damage, and a narrow window of damage can be missed between the kicks that were tried, or below them.", "tests_of_the_method": "The cell's size, the friction and the rules for ending a trajectory were tested without DFT, on 180 thresholds in eight classical models of Si, diamond, SiC, GaN, CdTe, quartz and MgO, against longer runs in cells of about 4,000 atoms with no friction, and with the damage relaxed in both. Of the thresholds for any damage, 60% were the same and 86% within 20%, but 8% differed by over a factor of 1.5, and those for a vacancy and an interstitial did about as well. In the same models a search in steps of 9.5% found a lower window of damage in a tenth of the cases, a median 30% lower. The PAW files' errors at short range are from two free atoms' energy in r²SCAN, in VASP at 400 eV, less that with all electrons, in PySCF. Of 24 relaxed vacancy–interstitial pairs that were drawn at random (in Al2O3, AlN, GaAs, Ge, MgO, Si3N4, SiC, SiGe, SiO2), and run for 0.5 ps at about 250 K, 24 lasted. ", "lab_check": "In oxides this method missed its check against measurements. It sets r²SCAN's least threshold for a vacancy and an interstitial, over 10 to 16 directions, against one study's least threshold for each atom, as measured by irradiation with electrons: Al in Al2O3, 16.4 against 18 eV (−9%, Radiation Effects 74, 181 (1983)); O in Al2O3, 21.6 against 76 eV (−72%, Radiation Effects 74, 181 (1983)); O in MgO, 19.7 against 49 eV (−60%, J. Chem. Phys. 90, 807 (1989)). Other measurements for O in Al2O3 run from 40 to 90 eV. The median error is 60%, against a pass mark of 25%. Of the 3 pairs whose measured values differ by a factor of 1.5 or more, 3 are in the right order, against a mark of 80%, and the error in their log ratios is 81% of those ratios' size, against a mark of 50%. That is 3 of the 6 atoms that were planned, and the rest were left out for their cost and their little use in chips. Our damage may be among any element and has to last only a picosecond or less, whereas a measurement is put down to one element, and sees only defects that last far longer. The cause of the miss isn't known. These lowest pairs were each run for 0.5 ps at about 280 K and at 890 K. That of O in Al2O3 healed in one of its two runs, but the next lowest, at 23.7 eV, lasted, as did the other two.", "crystal_in_r²SCAN": {"name": "Al2O3 (corundum structure)", "axes_in_which_directions_are_indexed_Å": {"a": [4.753, 0.0, 0.0], "b": [-2.376, 4.116, 0.0], "c": [0.0, 0.0, 12.973]}, "volume_per_atom_Å³": 8.46, "masses_Da": {"Al": 26.98, "O": 16.0}, "shortest_distance_between_the_supercell's_images_Å": 12.7, "the_struck_atom's_bonds_Å": {"Al": [1.85, 1.85, 1.97, 1.97]}, "the_struck_atom's_Bader_charge": -1.68, "mean_Bader_charges": {"Al": 2.52, "O": -1.68}}, "direction": {"name": "about 3° off [−1 0 1 0], 48° from pointing at a bonded neighbour", "unit_vector": [-0.891, -0.454, 0.006], "atoms_near_its_line": [{"element": "Al", "ahead_Å": 1.29, "aside_Å": 1.49}, {"element": "Al", "ahead_Å": 1.31, "aside_Å": 1.47}, {"element": "O", "ahead_Å": 2.52, "aside_Å": 0.13}, {"element": "Al", "ahead_Å": 4.04, "aside_Å": 0.97}]}, "threshold_displacement_energy_in_r²SCAN": {"for_any_lasting_damage": {"eV": 21.6, "between_eV": [20.6, 22.6]}, "for_a_vacancy_and_an_interstitial": {"eV": 21.6, "between_eV": [20.6, 22.6]}, "about": "Each is the middle of the two kicks that it lies between. The second needs an empty site: one that is left over when as many sites as possible are each given an atom of their own, within 0.8 of their shortest bond, or 0.65 for an atom of another element that has a nearer site. The second is usually sought up to three times the first, or 153 eV. The first also counts switched bonds and swapped atoms, if they cost over 0.5 eV. Either counts damage among any of the crystal's elements, and not only the struck one."}, "kicks_tried_in_r²SCAN": [{"kick_eV": 11.9, "outcome": "no damage: the crystal healed", "farthest_move_of_the_struck_atom_Å": 1.09, "most_kinetic_energy_of_another_atom_eV": 2.7, "fs": 60, "steps": 29, "drift_in_energy_as_percent_of_the_kick": 1.8}, {"kick_eV": 17.2, "outcome": "no damage: the crystal healed", "farthest_move_of_the_struck_atom_Å": 1.4, "most_kinetic_energy_of_another_atom_eV": 4.5, "fs": 74, "steps": 38, "drift_in_energy_as_percent_of_the_kick": 1.4}, {"kick_eV": 20.6, "outcome": "no damage: the crystal healed", "farthest_move_of_the_struck_atom_Å": 1.71, "most_kinetic_energy_of_another_atom_eV": 5.4, "fs": 104, "steps": 54, "drift_in_energy_as_percent_of_the_kick": 0.7}, {"kick_eV": 22.6, "outcome": "damage (empty sites: 1 O; atoms between sites or sharing one: 2 O)", "farthest_move_of_the_struck_atom_Å": 2.43, "most_kinetic_energy_of_another_atom_eV": 5.8, "stored_energy_eV": 11.2, "fs": 314, "steps": 109, "drift_in_energy_as_percent_of_the_kick": 1.0}, {"kick_eV": 24.8, "outcome": "damage (empty sites: 1 O; atoms between sites or sharing one: 2 O)", "farthest_move_of_the_struck_atom_Å": 2.69, "most_kinetic_energy_of_another_atom_eV": 6.4, "stored_energy_eV": 11.44, "fs": 232, "steps": 86, "drift_in_energy_as_percent_of_the_kick": 0.8}], "course_of_the_weakest_damaging_kick_in_r²SCAN": {"kick_eV": 22.6, "columns": ["fs", "the struck atom's distance from its site, Å", "its kinetic energy, eV", "the cell's potential energy, eV"], "rows": [[2.73, 0.44, 20.55, 2.04], [4.1, 0.65, 17.93, 4.63], [5.51, 0.85, 14.44, 7.9], [8.67, 1.21, 7.69, 12.8], [12.81, 1.52, 3.8, 12.69], [19.51, 1.82, 1.14, 13.35], [27.65, 1.99, 0.19, 16.54], [41.48, 2.04, 0.38, 17.19], [64.08, 2.06, 0.19, 17.42], [93.27, 2.13, 0.24, 16.3], [141.24, 2.14, 0.07, 15.89], [208.74, 2.43, 0.05, 14.44], [313.73, 2.31, 0.05, 13.62]], "highest_potential_energy": {"eV": 17.62, "as_percent_of_the_kick": 78, "fs": 60.3, "the_struck_atom's_distance_from_its_site_Å": 2.03}, "most_kinetic_energy_of_another_atom": {"element": "O", "eV": 5.84, "fs": 16.8}, "closest_approaches_Å": {"Al–Al": 2.43, "Al–O": 1.47, "O–O": 1.36}, "error_of_the_PAW_files_for_two_free_atoms_that_close_as_percent_of_the_kick": {"Al–O": 0.2, "O–O": 0.2}}, "what_it_leaves_in_r²SCAN": {"kick_eV": 22.6, "the_struck_atom_ends": "on another site of its own element, 2.3 Å from its start", "empty_sites": [{"element": "O", "from_the_struck_atom's_site_Å": 0.0}], "atoms_out_of_place": 2, "those_atoms": [{"atom": "another O (number 138)", "moved_Å": 2.41, "nearest_site": "O", "from_that_site_Å": 1.13, "from_the_nearest_empty_site_or_its_periodic_image_Å": 4.85, "neighbours_Å": [["Al", 1.83], ["Al", 1.88], ["Al", 1.96], ["Al", 1.97]]}, {"atom": "another O (number 86)", "moved_Å": 1.11, "nearest_site": "O", "from_that_site_Å": 1.11, "from_the_nearest_empty_site_or_its_periodic_image_Å": 6.01, "neighbours_Å": [["Al", 1.85], ["Al", 1.87], ["Al", 1.87], ["Al", 1.94]]}], "atoms_that_took_a_like_atom's_site": 1, "stored_energy_eV": 11.2, "stored_as_percent_of_the_kick": 50}, "energies_by_method": {"about": "Single points in VASP, without spin, on the r²SCAN structures from the kick of 22.6 eV, each less the perfect cell's energy in the same method. They show how far the methods agree on the energies behind the threshold, and aren't thresholds themselves.", "potential_energy_of_its_highest_frame": {"r²SCAN": {"eV": 17.62}, "PBEsol": {"eV": 16.47, "percent_over_r²SCAN": -6.5}, "RPBE": {"eV": 16.98, "percent_over_r²SCAN": -3.6}, "HSE06": {"eV": 17.71, "percent_over_r²SCAN": 0.5}, "with_other_settings": {"r²SCAN on four k-points": {"eV": 17.63, "percent_over_r²SCAN": 0.1}}, "the_methods_agree_on_its_sign": true}, "energy_stored_in_the_relaxed_damage": {"r²SCAN": {"eV": 11.2}, "PBEsol": {"eV": 10.54, "percent_over_r²SCAN": -5.9}, "RPBE": {"eV": 11.0, "percent_over_r²SCAN": -1.8}, "HSE06": {"eV": 11.04, "percent_over_r²SCAN": -1.5}, "with_other_settings": {"r²SCAN on four k-points": {"eV": 11.21, "percent_over_r²SCAN": 0.1}}, "the_methods_agree_on_its_sign": true}, "spin": "In r²SCAN, a start from parallel moments on the atoms around the damage finds no lower state with spin."}, "projectiles_from_r²SCAN's_threshold_for_any_damage": {"about": "The least energy with which each could hand a free atom of this element 21.6 eV, in one head-on collision. These aren't a real ion's thresholds: it loses energy on its way in and pushes on several atoms at once, but in a compound can hand on more by way of another element's atom.", "ions_eV": {"H": 96.8, "He": 33.7, "B": 22.4, "F": 21.8, "Ar": 26.4, "As": 37.2, "Xe": 55.8}, "electron_keV": 139.0}, "further_tests": ["In one r²SCAN trajectory at about 890 K, the relaxed damage from the kick of 22.6 eV was still there after 0.5 ps."], "doubts": ["Some of these results are doubtful; see the notes after them."], "structures": {"about": "Lengths are in Å, positions are Cartesian, and atoms are counted from 0.", "primitive_cell": {"symbols": ["Al", "Al", "Al", "Al", "O", "O", "O", "O", "O", "O"], "cell": [[2.3763, 1.3719, 4.3244], [-2.3763, 1.3719, 4.3244], [0.0, -2.7439, 4.3244]], "positions": [[0.0, 0.0, 8.4078], [0.0, 0.0, 4.5653], [0.0, 0.0, 11.0518], [0.0, 0.0, 1.9213], [-0.9205, -1.3719, 5.4054], [0.9205, 1.3719, 7.5676], [1.6484, -0.1112, 5.4054], [-1.6484, 0.1112, 7.5676], [-0.7279, 1.4831, 5.4054], [0.7279, -1.4831, 7.5676]]}, "struck_atom_of_the_primitive_cell": 4, "supercell_in_primitive_vectors": [[2, -3, 0], [-3, 0, 2], [0, 2, -3]], "struck_atom_of_the_supercell": {"number": 4, "starts_at": [-5.671, -4.116, -3.243]}, "supercell_after_the_kick_of_22.6_eV": {"symbols": ["Al", "Al", "Al", "Al", "O", "O", "O", "O", "O", "O", "Al", "Al", "Al", "Al", "O", "O", "O", "O", "O", "O", "Al", "Al", "Al", "Al", "O", "O", "O", "O", "O", "O", "Al", "Al", "Al", "Al", "O", "O", "O", "O", "O", "O", "Al", "Al", "Al", "Al", "O", "O", "O", "O", "O", "O", "Al", "Al", "Al", "Al", "O", "O", "O", "O", "O", "O", "Al", "Al", "Al", "Al", "O", "O", "O", "O", "O", "O", "Al", "Al", "Al", "Al", "O", "O", "O", "O", "O", "O", "Al", "Al", "Al", "Al", "O", "O", "O", "O", "O", "O", "Al", "Al", "Al", "Al", "O", "O", "O", "O", "O", "O", "Al", "Al", "Al", "Al", "O", "O", "O", "O", "O", "O", "Al", "Al", "Al", "Al", "O", "O", "O", "O", "O", "O", "Al", "Al", "Al", "Al", "O", "O", "O", "O", "O", "O", "Al", "Al", "Al", "Al", "O", "O", "O", "O", "O", "O", "Al", "Al", "Al", "Al", "O", "O", "O", "O", "O", "O", "Al", "Al", "Al", "Al", "O", "O", "O", "O", "O", "O", "Al", "Al", "Al", "Al", "O", "O", "O", "O", "O", "O", "Al", "Al", "Al", "Al", "O", "O", "O", "O", "O", "O", "Al", "Al", "Al", "Al", "O", "O", "O", "O", "O", "O"], "cell": [[11.8813, -1.3719, -4.3244], [-7.1288, -9.6036, -4.3244], [-4.7525, 10.9755, -4.3244]], "positions": [[-4.75, -2.74, -0.25], [-4.61, -2.53, -4.23], [-4.77, -2.77, 2.4], [-4.74, -2.76, -6.78], [-7.61, -5.29, -3.26], [-3.83, -1.36, -1.08], [-3.13, -2.83, -3.24], [-6.36, -2.7, -1.16], [-5.45, -1.27, -3.25], [-4.05, -4.24, -1.15], [-4.75, -5.49, 4.07], [-4.76, -5.49, 0.3], [-4.71, -5.49, 6.73], [-4.61, -5.69, -2.26], [-5.68, -6.86, 1.07], [-3.85, -4.12, 3.23], [-3.12, -5.59, 1.08], [-6.38, -5.38, 3.22], [-5.49, -4.01, 1.07], [-4.02, -6.97, 3.24], [-7.09, 1.38, -0.24], [-7.14, 1.37, -4.08], [-7.11, 1.34, 2.39], [-7.11, 1.36, -6.72], [-8.04, -0.01, -3.24], [-6.23, 2.73, -1.09], [-5.48, 1.26, -3.24], [-8.76, 1.47, -1.08], [-7.87, 2.84, -3.24], [-6.39, -0.14, -1.09], [2.37, -6.83, -0.15], [2.35, -6.8, -4.08], [2.3, -7.03, 2.71], [2.25, -6.97, -6.84], [1.46, -8.24, -3.32], [3.3, -5.48, -1.08], [4.02, -6.96, -3.27], [0.73, -6.75, -1.08], [1.66, -5.33, -3.19], [3.1, -8.32, -1.08], [-0.01, -2.73, -0.24], [0.0, -2.72, -4.08], [0.0, -2.73, 2.4], [0.0, -2.72, -6.72], [-0.94, -4.1, -3.24], [0.92, -1.37, -1.07], [1.65, -2.83, -3.24], [-1.66, -2.62, -1.09], [-0.72, -1.26, -3.24], [0.7, -4.2, -1.09], [-0.05, -5.46, 4.07], [0.0, -5.49, 0.24], [0.0, -5.42, 6.75], [0.0, -5.49, -2.39], [-0.96, -6.86, 1.04], [0.91, -4.09, 3.25], [1.63, -5.56, 1.02], [-1.69, -5.35, 3.24], [-0.74, -3.99, 1.08], [0.53, -6.83, 3.07], [-2.28, 1.44, -0.31], [-2.36, 1.4, -4.09], [-2.45, 1.34, 2.48], [-2.39, 1.39, -6.74], [-3.28, 0.02, -3.25], [-1.19, 2.64, -1.26], [-0.68, 1.24, -3.3], [-4.01, 1.49, -1.06], [-3.09, 2.85, -3.18], [-1.62, -0.09, -1.09], [-2.4, -1.37, 4.08], [-2.39, -1.33, 0.25], [-2.34, -1.34, 6.71], [-2.35, -1.34, -2.39], [-3.3, -2.75, 1.05], [-1.45, 0.0, 3.24], [-0.74, -1.46, 1.08], [-4.03, -1.36, 3.24], [-3.1, 0.16, 1.09], [-1.66, -2.84, 3.24], [-4.59, 2.71, 3.74], [-4.62, 2.75, 0.38], [-4.77, 2.76, 6.63], [-4.79, 2.78, -2.38], [-5.69, 1.31, 1.08], [-3.88, 4.36, 3.43], [-3.73, 2.61, 1.99], [-6.35, 2.84, 3.22], [-5.49, 4.27, 1.07], [-4.02, 0.99, 3.42], [4.73, -2.76, -0.23], [4.75, -2.73, -4.08], [4.73, -2.75, 2.42], [4.78, -2.75, -6.73], [3.85, -4.1, -3.25], [5.64, -1.42, -1.07], [6.4, -2.88, -3.26], [3.09, -2.65, -1.06], [4.01, -1.27, -3.25], [5.47, -4.23, -1.07], [2.44, 1.35, -0.25], [2.41, 1.35, -4.09], [2.38, 1.29, 2.41], [2.37, 1.37, -6.73], [1.48, 0.0, -3.25], [3.34, 2.74, -1.08], [4.04, 1.26, -3.24], [0.84, 1.46, -1.09], [1.69, 2.86, -3.26], [3.14, -0.13, -1.07], [2.37, -1.39, 4.09], [2.37, -1.38, 0.25], [2.39, -1.37, 6.74], [2.38, -1.37, -2.39], [1.45, -2.74, 1.09], [3.3, -0.04, 3.25], [4.01, -1.5, 1.11], [0.73, -1.26, 3.25], [1.65, 0.1, 1.09], [3.11, -2.89, 3.27], [-0.11, 5.48, -0.36], [0.0, 5.48, -4.1], [-0.14, 5.46, 2.51], [-0.02, 5.49, -6.72], [-0.86, 4.13, -3.28], [0.95, 6.83, -1.01], [1.66, 5.37, -3.25], [-1.72, 5.56, -1.08], [-0.72, 6.95, -3.21], [0.83, 4.08, -1.04], [-0.02, 2.74, 4.07], [0.09, 2.74, 0.18], [-0.01, 2.75, 6.72], [0.05, 2.75, -2.53], [-0.93, 1.43, 1.06], [0.96, 4.13, 3.2], [1.7, 2.63, 1.09], [-1.63, 2.89, 3.2], [-2.72, 3.2, 0.18], [0.73, 1.27, 3.23], [0.01, 0.01, 8.4], [0.0, 0.0, 4.56], [0.04, 0.02, 11.05], [-0.02, 0.03, 1.91], [-0.91, -1.37, 5.4], [0.93, 1.38, 7.55], [1.65, -0.11, 5.4], [-1.64, 0.13, 7.56], [-0.74, 1.49, 5.39], [0.74, -1.46, 7.56], [-2.4, 6.89, 4.12], [-2.4, 6.87, 0.25], [-2.39, 6.85, 6.75], [-2.41, 6.81, -2.42], [-3.31, 5.54, 1.11], [-1.44, 8.21, 3.23], [-0.65, 6.71, 1.07], [-4.03, 7.04, 3.26], [-3.09, 8.35, 1.09], [-1.69, 5.41, 3.28], [7.13, -1.27, 4.07], [7.09, -1.4, 0.33], [7.15, -1.34, 6.74], [7.12, -1.42, -2.36], [6.19, -2.78, 1.11], [8.06, 0.04, 3.23], [8.79, -1.51, 1.11], [5.48, -1.29, 3.27], [6.38, 0.07, 1.13], [7.87, -2.77, 3.19], [4.77, 5.49, -0.23], [4.75, 5.5, -4.09], [4.77, 5.5, 2.4], [4.75, 5.49, -6.73], [3.84, 4.13, -3.23], [5.66, 6.88, -1.07], [6.39, 5.41, -3.24], [3.1, 5.63, -1.03], [4.03, 6.96, -3.23], [5.47, 4.03, -1.08], [4.78, 2.72, 4.1], [4.82, 2.72, 0.23], [4.75, 2.74, 6.74], [4.77, 2.74, -2.42], [3.85, 1.36, 1.08], [5.64, 4.14, 3.26], [6.36, 2.67, 1.14], [3.12, 2.77, 3.29], [4.0, 4.22, 1.08], [5.47, 1.24, 3.25]]}}, "notes_on_the_results": {"doubts": ["In one r²SCAN trajectory at about 290 K, the relaxed damage from the kick of 22.6 eV healed after 0.24 ps."]}, "run_times": ["r²SCAN relaxation of the crystal's own cell in VASP (10 atoms): 78 s on 16 vCPUs (AMD EPYC).", "r²SCAN relaxation in VASP (190 atoms): 475 s on 32 vCPUs (AMD EPYC).", "a leg of a r²SCAN trajectory in VASP, 8 runs (190 atoms): 506 to 3,683 s each on 32 vCPUs (AMD EPYC, Intel Xeon).", "r²SCAN relaxation after a trajectory, in VASP, 2 runs (190 atoms): 573 to 616 s each on 32 vCPUs (AMD EPYC).", "single points in VASP (r²SCAN, PBEsol, RPBE), 3 runs (190 atoms): 118 to 295 s each on 32 vCPUs (AMD EPYC, Intel Xeon).", "single point in VASP (r²SCAN), 4 runs (190 atoms): 231 to 1,050 s each on 32 vCPUs (AMD EPYC, Intel Xeon).", "single points in VASP (r²SCAN, HSE06), 3 runs (190 atoms): 746 to 1,194 s each on 32 vCPUs (AMD EPYC, Intel Xeon).", "r²SCAN single point in VASP, with Bader's charges by critic2 (190 atoms): 174 s on 32 vCPUs (AMD EPYC)."]}